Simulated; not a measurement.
{"formula": "HfTa2Mo3", "space_group": "P4/mmm", "property": "optical response and colour of a metal", "method": {"name": "r²SCAN", "program": "dft", "known_error": "In our tests on 21 metals, its reflectance near 633 nm missed the measured one by 4 percentage points in the median, but by 19 to 28 in copper, TiN and AuAl₂, and in an earlier test by 38 in VN."}, "notes": ["The spectrum is that of independent particles, without local fields or spin–orbit coupling. The free electrons' damping isn't calculated, but taken as 0.1 eV. The transitions between bands are smeared by 0.1 eV, and their lifetimes, which would smooth peaks and dips, are left out.", "A reflectance is a flat surface's at normal incidence, and the colour is that of its mirror reflection in daylight. They and ε are means over polarisations. The film is free-standing and has that mean ε, and the sunlight is AM1.5G. The sphere is far smaller than the wavelength, and a value for a range is a mean over photon energy. The dip is the lowest clear local minimum from 390 to 750 nm, and its place is only rough.", "The lowest plasmon is taken as the first energy at which ε₁ rises through zero with an ε₂ under 2, or under 5 if that zero is sharp. The strongest peak of energy loss can lie far higher. Over 8 eV ε₁ often grazes zero, so the plasmon can be many eV wide, and another zero could have counted. Its energy hasn't been tested against measurement."], "structure": {"cell": {"a": 3.234, "c": 9.824}, "sites": [["Hf", "1a", 0, 0, 0], ["Ta", "2g", 0, 0, 0.3354], ["Mo", "1d", 0.5, 0.5, 0.5], ["Mo", "2h", 0.5, 0.5, 0.1769]], "relaxed_in": "r²SCAN", "starting_structure": "a calculated one from the Alexandria database"}, "values": {"unscreened_plasma_energy_of_free_electrons_eV": 6.96, "least_unscreened_plasma_energy_over_polarisations_eV": 5.8, "polarisation_of_plasmon_and_onset": "across c", "lowest_plasmon_eV": 14.6, "interband_onset_eV": null, "reflectance_percent": {"450 nm": 46, "550 nm": 48, "633 nm": 54, "650 nm": 56}, "permittivity_at_633_nm": {"ε1": -3.7, "ε2": 14}, "dip_in_reflectance": {"wavelength_nm": 480, "reflectance_percent": 45}, "interband_ε2": {"0.5 eV": 87, "0.75 eV": 41, "1 eV": 34, "1.25 eV": 28, "1.5 eV": 15, "2 eV": 13, "3 eV": 18, "5 eV": 15}, "plasmonic_quality_−ε1/ε2_at_633_nm": 0.27, "colour_CIELAB": {"L*": 75, "a*": 3, "b*": 3, "C*": 4}, "sunlight_absorbed_by_an_opaque_piece_percent": 33, "daylight_through_a_10_nm_film_percent": 30, "width_of_hyperbolic_range_eV": 0.0, "absorption_of_a_small_sphere_in_water_um2_per_um3": {"400 to 700 nm": 15, "700 to 1350 nm": 3.8}, "mean_interband_ε2_from_800_to_2500_nm": 36}, "ground_state": {"method": "r²SCAN", "program": "dft", "energy_above_hull_meV_per_atom": 67, "magnetic_order": "none"}, "notes_on_the_results": {"notes": ["The free electrons' plasma energy is 6.96 eV (7.5 across c and 5.8 along c). The plasmon is given for light polarised across c, where the crystal conducts best. That polarisation's ε₁ first rises through zero at 2.22 eV, but with an ε₂ of 14 that is too damped to count as a plasmon. The lowest zero that is sharp, or has little loss, is the plasmon at 14.60 eV.", "Up to 8 eV, the mean ε₂ of the transitions between bands has a local peak of 22 at 4.1 eV. For light polarised across c, the ε₂ of the transitions between bands is already over 1 at 0.3 eV, the lowest energy that is looked at, so no onset is given. A clear window, in which it stays under 1 just above the plasmon, is looked for only where the plasmon lies under 5 eV.", "The absorption of a small sphere of it in water has no strong, clear peak between 0.5 and 5 eV, but rises to 35 μm² per μm³ by 5 eV. The sphere's plasmon needs ε₁ near −3.5 and a small ε₂.", "From 4.11 eV to 4.21 eV, ε₁ is negative for one polarisation and positive for another, and that is the widest of several such stretches. But to count as hyperbolic it has to be larger in size than ε₂ in both, and no such range is 0.05 eV wide. Within that stretch it comes nearest at 4.13 eV, where ε is −0.57 + 23i across c and 0.40 + 19i along c."]}, "run_times": {"this_property": ["r²SCAN single point with independent-particle optics (6 atoms, 588 k-points, 147-point k-mesh for the optics, 110 bands, k·p interpolation between the k-points): 62 s on 4 vCPUs (AMD EPYC)."]}}